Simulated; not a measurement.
{"material": "amorphous SiO₂/largely crystalline HfO₂ with an oxide layer of Y, at 3.6×10¹⁴ cations/cm²", "family": "thinner and thicker dipole layers between amorphous silica and largely crystalline hafnia", "design": {"dopant": "Y", "codopant": null, "share": 50, "cations": 4}, "added_cations_1e14_per_cm2": {"Y": 3.63}, "method": "Learned potentials made this structure. NEP89 quenched the two films, and PET-MAD relaxed them, and then, with every mass set to 25 u, melted the middle of the stack at 5000 K, held it at 3200 K for 4.5 ps, cooled it to 1400 K in 9 ps and then to 100 K, and relaxed it. r²SCAN at 500 eV (PAW, Γ point, dipole correction) then relaxed it for up to 12 steps, towards 0.12 eV/Å. Atoms tagged 0 stayed where the potentials put them, and those tagged 2 moved as one body. The undoped stacks' and crystalline oxides' values were calculated beforehand in the DFT code, with the same PAW files. A threshold shift is the vacuum step of a blank, which is the same stack with a layer of HfO₂, less this stack's. The blank's layer has as many cations as this one. What HSE06 adds to the blank is taken from a blank with eight. No cell was tested for whether bonds still join the silica to the hafnia.", "check_against_measurements": "At this dose the method failed its check. With La, Al and Y, mean shifts from the blank were 0.165 V off, where predicting no shift gives 0.166, though the three came out in the measured order. From the stack with no layer, which wasn't the check's zero, they were 0.05 V off. The measured values were interpolated or scaled from other doses, and the other elements and quantities are unchecked at this one. Measured with Y alone, in other stacks: −0.14 V for 0.1 nm of its oxide, and −0.22 V for 0.7 nm (Zheng et al., IEEE Transactions on Electron Devices, 2022).", "limits": "There is no silicon channel, gate metal or fixed charge, and the layer was put at the interface by hand. The potentials have no explicit long-range electrostatics. PET-MAD's energies favour large dipoles more than r²SCAN's do, so it probably exaggerates differences between layers. The slab's free faces can set its gap. The melt's height is fixed by an assumed volume for each oxide, which the added thickness mostly repeats.", "note": "This is one small glass. Its step scatters from glass to glass by 0.6 to 1.2 V, depending on the layer, so only the mean of many is a prediction. A state's shares are as the DFT code divides it among the atoms, and another division would give other shares.", "zero_of_the_shifts": "The blank only adds HfO₂ to HfO₂, which should shift nothing, yet its vacuum step lies 0.21 ± 0.05 V from that of the stack with no layer, for an unknown cause. So the zero of these shifts is unsure by about that much, and those from the blank were mostly more negative than the measured ones. This layer's mean shift is negative from the blank and positive from the stack with no layer, so the calculation doesn't show which way it moves a threshold.", "threshold_shift_of_all_cells_V": {"mean": -0.165, "standard_error": 0.071, "cells": 128, "mean_from_the_stack_with_no_layer": 0.048}, "r2SCAN": {"vacuum_step_hafnia_less_silica_eV": -1.432, "slab_gap_eV": 4.224, "highest_filled_state_shares": {"O": 0.95, "Si": 0.0, "Hf": 0.05, "Y": 0.0}, "lowest_empty_state_shares": {"O": 0.49, "Si": 0.0, "Hf": 0.5, "Y": 0.0}, "threshold_shift_V": -0.386, "largest_force_left_eV_per_angstrom": 0.09, "dopants": {"Y": {"effective_coordination_number": 5.96, "oxygen_bond_angstrom": 2.296, "share_of_its_oxygens_on_Si": 0.68, "share_of_its_oxygens_on_Hf": 0.63}}, "Si_O_Si_bridges": 40, "oxygens_on_one_Si": 16, "O_O_bonds": 0}, "structure_from_the_learned_potentials": {"cell_angstrom": [10.5, 10.5, 28.0], "elements": "O O O Si O O Si Si O O O O O O Si O O Si Si O O O Si O O Si Si Si Si O O O Si Si O O O O O O O O O Si O Si O O O O O O Si Si Si O Si O Si O Si O O Si O Si Si O O O O O O O Hf Hf O O O Hf O O O Hf O Hf Hf O O O O Hf O Hf O O Hf O Hf O Hf O O Hf O Hf O O O O O O Hf O O O O Hf Hf Hf O O O O O Hf O Hf O O O Hf Hf Hf O O Hf O Hf O O O O O O O Y Y O Y Y O O O", "tags": "0101010001001100011110011111000000101000011100110011001110000000111100112121111221111222211111112111122221221222211122112221111212112112212211211111111111", "positions_angstrom": [[1.491, 1.993, 9.041], [4.167, 5.37, 11.753], [9.067, 2.102, 5.535], [6.234, 0.204, 13.755], [9.126, 8.83, 7.692], [2.927, 9.53, 12.931], [10.117, 4.784, 8.416], [3.852, 3.66, 6.704], [1.049, 8.034, 7.759], [5.465, 8.401, 10.292], [8.272, 7.332, 5.692], [5.706, 0.946, 8.262], [7.606, 2.24, 9.835], [0.19, 10.163, 9.16], [5.2, 6.271, 7.318], [8.322, 10.027, 5.497], [3.523, 3.583, 8.264], [0.71, 0.93, 9.962], [5.027, 5.556, 13.129], [7.484, 1.203, 13.829], [8.108, 8.308, 11.54], [2.605, 4.09, 5.791], [10.39, 8.672, 8.695], [1.709, 0.198, 11.068], [9.489, 6.484, 12.397], [8.906, 2.924, 10.561], [6.73, 9.079, 11.073], [1.031, 2.113, 15.261], [1.323, 4.971, 6.166], [8.034, 4.657, 5.888], [4.728, 7.453, 6.312], [4.507, 6.543, 8.766], [7.152, 0.854, 9.013], [3.943, 8.838, 6.608], [2.834, 8.211, 10.554], [4.949, 4.838, 6.614], [9.7, 4.307, 9.953], [9.481, 3.463, 7.712], [6.614, 1.457, 5.816], [8.233, 0.871, 7.794], [0.058, 4.29, 5.426], [7.31, 10.135, 10.002], [2.13, 4.192, 10.511], [4.092, 7.993, 9.482], [1.112, 4.947, 7.794], [1.286, 8.006, 6.146], [10.041, 1.742, 10.712], [3.73, 2.135, 10.493], [4.82, 10.1, 6.181], [6.773, 6.34, 7.579], [2.389, 1.404, 14.613], [10.051, 7.648, 9.896], [9.26, 3.594, 6.095], [5.319, 1.043, 6.671], [2.766, 2.976, 9.55], [0.514, 8.592, 12.022], [2.706, 4.717, 11.956], [9.29, 6.03, 7.777], [9.034, 8.709, 6.068], [0.013, 8.662, 5.418], [8.076, 6.075, 6.695], [2.578, 8.879, 5.758], [1.52, 6.485, 5.669], [8.101, 0.973, 6.171], [2.756, 3.466, 13.007], [2.019, 9.133, 11.665], [9.689, 7.777, 11.472], [0.408, 6.892, 18.41], [3.565, 8.89, 8.187], [4.25, 2.17, 6.275], [4.854, 1.08, 13.709], [6.187, 9.784, 12.412], [6.985, 5.247, 21.875], [10.451, 2.621, 14.192], [4.273, 5.484, 21.975], [6.435, 1.833, 17.347], [5.633, 4.058, 13.555], [1.132, 10.166, 18.513], [6.165, 6.616, 12.748], [4.39, 1.581, 22.015], [8.297, 0.132, 22.017], [8.532, 3.395, 12.063], [6.735, 3.543, 18.497], [8.925, 7.409, 18.402], [6.098, 9.812, 15.126], [7.054, 7.174, 21.189], [1.491, 3.44, 20.406], [5.351, 7.197, 22.408], [0.071, 3.364, 21.994], [9.778, 8.844, 17.147], [1.707, 5.784, 12.72], [1.57, 8.427, 17.545], [4.73, 1.555, 16.416], [0.539, 4.82, 17.211], [8.477, 1.151, 19.601], [2.381, 6.121, 16.718], [9.647, 8.954, 21.81], [2.791, 7.243, 19.039], [3.706, 5.603, 18.207], [8.668, 5.74, 17.337], [9.99, 1.196, 17.966], [8.114, 7.932, 22.582], [8.4, 6.057, 20.044], [9.263, 4.984, 21.569], [5.78, 1.83, 20.582], [6.694, 5.242, 16.867], [2.804, 1.99, 20.933], [4.983, 5.271, 20.16], [0.47, 0.981, 16.257], [2.419, 4.896, 21.412], [3.068, 10.373, 22.174], [8.572, 8.887, 20.1], [6.475, 3.752, 20.427], [8.47, 4.886, 14.207], [3.631, 9.59, 19.848], [5.42, 6.728, 17.986], [10.346, 6.644, 22.055], [4.262, 8.81, 21.644], [7.841, 6.785, 13.795], [8.067, 9.425, 16.114], [4.72, 3.531, 22.489], [5.581, 10.391, 22.135], [8.108, 3.171, 21.473], [1.747, 3.414, 16.024], [0.407, 5.567, 15.223], [7.433, 3.217, 13.895], [2.151, 4.272, 18.634], [9.474, 1.676, 21.352], [7.228, 8.397, 17.576], [0.295, 0.226, 21.962], [1.824, 8.424, 15.458], [5.097, 8.791, 18.328], [6.917, 10.491, 20.509], [2.064, 6.573, 14.765], [8.542, 8.482, 14.479], [2.966, 7.224, 21.87], [1.776, 0.094, 20.441], [10.089, 3.147, 17.687], [1.383, 6.701, 20.663], [5.888, 8.645, 20.241], [0.47, 1.715, 19.837], [0.142, 4.979, 20.077], [0.925, 8.67, 20.778], [6.958, 3.316, 15.888], [6.682, 6.409, 15.372], [3.57, 9.146, 17.139], [10.356, 4.528, 13.19], [3.173, 1.381, 12.384], [8.189, 0.852, 16.851], [3.922, 3.238, 15.221], [3.603, 10.146, 15.2], [3.946, 5.885, 14.323], [4.707, 4.474, 16.867], [6.055, 0.119, 18.507]]}, "structure_after_r2SCAN": {"cell_angstrom": [10.5, 10.5, 28.0], "elements": "O O O Si O O Si Si O O O O O O Si O O Si Si O O O Si O O Si Si Si Si O O O Si Si O O O O O O O O O Si O Si O O O O O O Si Si Si O Si O Si O Si O O Si O Si Si O O O O O O O Hf Hf O O O Hf O O O Hf O Hf Hf O O O O Hf O Hf O O Hf O Hf O Hf O O Hf O Hf O O O O O O Hf O O O O Hf Hf Hf O O O O O Hf O Hf O O O Hf Hf Hf O O Hf O Hf O O O O O O O Y Y O Y Y O O O", "tags": "0101010001001100011110011111000000101000011100110011001110000000111100112121111221111222211111112111122221221222211122112221111212112112212211211111111111", "positions_angstrom": [[1.491, 1.993, 9.041], [4.222, 5.337, 11.63], [9.067, 2.102, 5.535], [6.37, 0.166, 13.697], [9.126, 8.83, 7.692], [3.01, 9.491, 12.875], [10.117, 4.784, 8.416], [3.852, 3.66, 6.704], [1.049, 8.034, 7.759], [5.478, 8.4, 10.259], [8.272, 7.332, 5.692], [5.706, 0.946, 8.262], [7.6, 2.248, 9.815], [0.197, 10.16, 9.151], [5.2, 6.271, 7.318], [8.322, 10.027, 5.497], [3.523, 3.583, 8.264], [0.728, 0.916, 9.959], [5.104, 5.511, 12.994], [7.647, 1.126, 13.675], [8.152, 8.284, 11.486], [2.605, 4.09, 5.791], [10.39, 8.672, 8.695], [1.73, 0.183, 11.061], [9.544, 6.423, 12.337], [8.926, 2.909, 10.51], [6.762, 9.039, 11.038], [1.173, 2.008, 15.131], [1.323, 4.971, 6.166], [8.034, 4.657, 5.888], [4.728, 7.453, 6.312], [4.507, 6.543, 8.766], [7.152, 0.854, 9.013], [3.943, 8.838, 6.608], [2.836, 8.188, 10.532], [4.949, 4.838, 6.614], [9.724, 4.299, 9.945], [9.481, 3.463, 7.712], [6.614, 1.457, 5.816], [8.233, 0.871, 7.794], [0.058, 4.29, 5.426], [7.322, 10.134, 9.995], [2.14, 4.119, 10.499], [4.096, 7.986, 9.472], [1.112, 4.947, 7.794], [1.286, 8.006, 6.146], [10.038, 1.718, 10.679], [3.781, 2.067, 10.41], [4.82, 10.1, 6.181], [6.773, 6.34, 7.579], [2.536, 1.308, 14.5], [10.097, 7.629, 9.886], [9.26, 3.594, 6.095], [5.319, 1.043, 6.671], [2.785, 2.932, 9.527], [0.546, 8.57, 12.021], [2.789, 4.646, 11.902], [9.29, 6.03, 7.777], [9.034, 8.709, 6.068], [0.013, 8.662, 5.418], [8.076, 6.075, 6.695], [2.578, 8.879, 5.758], [1.52, 6.485, 5.669], [8.101, 0.973, 6.171], [2.927, 3.393, 12.933], [2.044, 9.112, 11.649], [9.725, 7.75, 11.459], [0.524, 6.699, 18.239], [3.565, 8.89, 8.187], [4.25, 2.17, 6.275], [5.013, 1.086, 13.668], [6.216, 9.716, 12.389], [7.14, 5.055, 21.736], [10.623, 2.524, 14.04], [4.427, 5.292, 21.836], [6.533, 1.657, 17.215], [5.71, 4.013, 13.402], [1.308, 9.995, 18.367], [6.257, 6.561, 12.623], [4.544, 1.389, 21.876], [8.451, -0.06, 21.878], [8.567, 3.379, 12.007], [6.842, 3.348, 18.356], [9.052, 7.24, 18.266], [6.257, 9.799, 15.082], [7.209, 6.982, 21.05], [1.645, 3.248, 20.267], [5.506, 7.005, 22.269], [0.225, 3.172, 21.856], [9.923, 8.711, 17.037], [1.774, 5.69, 12.663], [1.714, 8.25, 17.415], [4.785, 1.397, 16.369], [0.693, 4.668, 17.104], [8.633, 0.962, 19.471], [2.529, 6.01, 16.605], [9.802, 8.762, 21.671], [2.915, 7.069, 18.929], [3.84, 5.44, 18.096], [8.732, 5.59, 17.212], [10.144, 1.048, 17.831], [8.268, 7.74, 22.443], [8.554, 5.865, 19.905], [9.418, 4.792, 21.43], [5.935, 1.638, 20.443], [6.784, 5.096, 16.743], [2.958, 1.798, 20.794], [5.138, 5.079, 20.021], [0.604, 0.863, 16.112], [2.573, 4.704, 21.273], [3.222, 10.181, 22.035], [8.727, 8.695, 19.961], [6.629, 3.56, 20.288], [8.535, 4.771, 14.162], [3.795, 9.408, 19.709], [5.58, 6.544, 17.887], [10.501, 6.452, 21.916], [4.417, 8.618, 21.506], [7.897, 6.672, 13.733], [8.238, 9.316, 16.024], [4.875, 3.339, 22.35], [5.735, 10.199, 21.996], [8.262, 2.979, 21.334], [1.886, 3.296, 15.912], [0.507, 5.451, 15.144], [7.472, 3.137, 13.776], [2.31, 4.11, 18.515], [9.629, 1.484, 21.213], [7.379, 8.238, 17.432], [0.45, 0.034, 21.823], [1.918, 8.313, 15.342], [5.253, 8.615, 18.194], [7.071, 10.299, 20.37], [2.162, 6.464, 14.674], [8.637, 8.358, 14.382], [3.121, 7.032, 21.732], [1.931, -0.098, 20.302], [10.24, 3.0, 17.58], [1.537, 6.509, 20.524], [6.042, 8.453, 20.103], [0.624, 1.529, 19.699], [0.291, 4.784, 19.932], [1.079, 8.478, 20.639], [6.955, 3.153, 15.742], [6.71, 6.302, 15.272], [3.725, 8.943, 17.003], [10.416, 4.45, 13.121], [3.32, 1.302, 12.308], [8.336, 0.742, 16.736], [4.08, 3.09, 15.103], [3.72, 10.05, 15.13], [4.047, 5.857, 14.19], [4.8, 4.339, 16.737], [6.208, -0.066, 18.371]]}, "run_times": ["melt and quench of 2 cells with the learned potential PET-MAD, 64 runs (154 atoms): 2,004 to 4,438 s each on 4 vCPUs (AMD EPYC, Intel Xeon).", "r²SCAN relaxation, 128 runs (154 atoms): 98 to 738 s each on 16 vCPUs (AMD EPYC, Intel Xeon).", "HSE06 single point, 4 runs (154 atoms): 364 to 607 s each on 16 vCPUs (AMD EPYC)."]}